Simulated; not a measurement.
{"formula": "RbZnMnCl5", "space_group": "C2/c", "property": "refractive index and optical absorption", "method": {"name": "r²SCAN+U+rVV10 by independent particles, moved to HSE06's gap, without excitons, local fields, phonons or spin–orbit coupling", "program": "dft", "known_error": "We have no test on magnets, and in our tests on 54 other crystals with direct gaps over 1.2 eV, it missed the refractive index measured below the gap by 3% on average."}, "notes": ["In a magnet one shift for all transitions is crude, and those within an ion's own shell, which colour many such crystals, are missing.", "The onsets share the error of HSE06's gap. We have no test on such salts of divalent manganese, and in our tests on ten ionic halides without moments, to which it gave 4 to 6 eV, HSE06 was 1.1 to 2.6 eV narrower than the measured band gap.", "The remaining notes are on the crystal's structure and ground state.", "In our tests on five chlorides and bromides, the gap in r²SCAN with a U was up to 1.5 eV too narrow.", "r²SCAN+U+rVV10 can choose the wrong magnetic order, or give one to a crystal that really has none."], "values": {"refractive_index_at_long_wavelengths": 1.72, "electronic_permittivity": 2.95, "refractive_index_at_589_nm": 1.74, "refractive_index_at_589_nm_by_polarisation": {"at 5° from a": 1.73, "along b": 1.74, "nearly perpendicular to the ab plane": 1.76}, "birefringence_at_long_wavelengths": 0.028, "birefringence_at_589_nm": 0.031, "abbe_number": 40, "onset_of_direct_absorption_at_1_per_μm_eV": 5.39, "onset_above_band_gap_eV": 0.39, "onset_of_direct_absorption_at_10_per_μm_eV": 5.64, "direct_absorption_at_589_nm_per_μm": 0, "efficiency_of_an_ideal_solar_cell_0.5_μm_thick_by_direct_absorption_percent": 0.0}, "structure": {"cell": {"a": 8.632, "b": 11.567, "c": 9.094, "beta": 111.83}, "sites": [["Rb", "4e", 0, 0.3475, 0.25], ["Zn", "4e", 0, 0.6882, 0.25], ["Mn", "4a", 0, 0, 0], ["Cl", "4e", 0, 0.0713, 0.25], ["Cl", "8f", 0.111, 0.2027, 0.6074], ["Cl", "8f", 0.1907, 0.4232, 0.9395]], "relaxed_in": "r²SCAN+U+rVV10 (U = 1.7 eV on Mn)", "starting_structure": "a calculated one from the Alexandria database"}, "ground_state": {"method": "r²SCAN+U+rVV10", "program": "dft", "energy_above_hull_meV_per_atom": 15, "magnetic_order": "antiferromagnetic"}, "notes_on_the_results": {"notes": ["Every transition is moved up by 0.83 eV, which makes the least direct gap 5.16 eV, as in HSE06. The band gap in HSE06 is 4.99 eV, and without phonons nothing is absorbed between the two.", "The transition across r²SCAN+U+rVV10's least direct gap is forbidden or nearly so: its Kane energy 2|p|²/m is under 0.01 eV. The first transition at that point whose mean Kane energy is 1 eV or more lies 0.71 eV higher.", "The polarisations' onsets lie close together: their spread, from where one reaches 1 per μm to where all do, is 0.07 eV.", "Up to 12 eV, the mean ε₂, smoothed by 0.1 eV, has peaks of 0.47 at 5.6 eV and 2.3 at 6.8 eV."]}, "run_times": {"this_property": ["HSE06 single point with band energies (32 atoms, 8 k-points, bands at 4 k-points, spin-polarised): 3.2 min on 32 vCPUs (Intel Xeon).", "r²SCAN+U+rVV10 single point with independent-particle optics (32 atoms, 48 k-points, 24-point k-mesh for the optics, 313 bands, k·p interpolation between the k-points, spin-polarised): 2.4 min on 16 vCPUs (Intel Xeon).", "r²SCAN+U+rVV10 single point with independent-particle optics (32 atoms, 48 k-points, 1 k-point for the optics, 95 empty bands, spin-polarised): 74 s on 16 vCPUs (Intel Xeon).", "Together these used 2.7 vCPU-hours."]}}